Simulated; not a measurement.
{"formula": "Cs3(NH3)4H3", "space_group": "I-43d", "property": "electric field gradients and quadrupole couplings", "method": {"name": "r²SCAN", "program": "dft", "known_error": "In our tests on 74 crystals, 83 quadrupole couplings of various elements lay typically 10% from the measured ones, and within 25% four times in five, though small ones can be far off."}, "notes": ["The gradients are for atoms at rest. Vzz is the tensor's principal value of largest size. A coupling is the size of eQVzz/h, for the isotope's tabulated quadrupole moment Q (Stone, IAEA, INDC(NDS)-0833, 2021). A site's number counts its element's sites in the structure's order.", "Our tests had no ²H, and no ¹⁴N in a molecule. Where water or a CH₃, NH₃ or NH₄ group turns, a measured coupling is an average, and can be far smaller.", "The remaining notes are on the crystal's structure and ground state.", "The gap in r²SCAN is typically 20 to 30% too narrow, by our tests."], "values": {"sites": {"Cs": {"Vzz_1e21_V_per_m2": -0.83, "asymmetry": 0.0, "isotope": "133Cs", "quadrupole_coupling_size_MHz": 0.069, "highest_NQR_line_MHz": 0.015}, "N": {"Vzz_1e21_V_per_m2": -6.94, "asymmetry": 0.0, "Vzz_axis": "along ⟨111⟩", "isotope": "14N", "quadrupole_coupling_size_MHz": 3.43, "highest_NQR_line_MHz": 2.57}, "H1": {"Vzz_1e21_V_per_m2": 0.037, "asymmetry": 0.0, "isotope": "2H", "quadrupole_coupling_size_MHz": 0.0026, "highest_NQR_line_MHz": 0.0019}, "H2": {"Vzz_1e21_V_per_m2": 3.09, "asymmetry": 0.12, "isotope": "2H", "quadrupole_coupling_size_MHz": 0.214, "highest_NQR_line_MHz": 0.167}}}, "structure": {"cell": {"a": 10.396}, "sites": [["Cs", "12a", 0.375, 0, 0.25], ["N", "16c", 0.0977, 0.0977, 0.0977], ["H", "12b", 0.875, 0, 0.25], ["H", "48e", 0.0205, 0.0601, 0.147]], "relaxed_in": "r²SCAN", "starting_structure": "a guess, made by putting other elements into another crystal's structure, and relaxing or resizing it with learned potentials"}, "ground_state": {"method": "r²SCAN", "program": "dft", "energy_above_hull_meV_per_atom": 0, "magnetic_order": "none"}, "notes_on_the_results": {"notes": ["Among the atoms of N, Vzz lies along 4 different directions.", "By Löwdin's projections, N's p orbital along the axis of Vzz holds 1.72 electrons, and the two across it 1.31 each on average. These counts move charge from anions to cations, so they compare only between sites with like neighbours, and to about 0.03 electron. In our tests such counts followed large changes of a gradient, but not always those of about 10%."]}, "run_times": {"this_property": ["r²SCAN single point with electric field gradients (44 atoms, 4×4×4 k-mesh): 15 s on 4 vCPUs (Intel Xeon).", "r²SCAN single point (44 atoms, 4×4×4 k-mesh): 12 s on 4 vCPUs (AMD EPYC).", "Together these used 1.8 vCPU-minutes."]}}